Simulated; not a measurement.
{"formula": "Hg0.743Cd0.257Te", "space_group": "F-43m", "property": "random alloy", "of": {"alloy": "Hg1-xCdxTe", "x": 0.257}, "method": {"name": "r²SCAN+rVV10 on a special quasirandom cell of 70 atoms, at 0 K and without the entropy of mixing; the gap is HSE06's without spin–orbit coupling, self-consistent on one k-point, plus what a dense mesh adds in the end members, and with degenerate band edges averaged", "program": "The DFT code, and icet 4.0 for the arrangement", "known_error": "In our tests on 14 alloys of tetrahedral semiconductors, the gap (with spin–orbit coupling, where that was calculated) was on average 0.2 eV narrower than the measured one (mostly at low temperature); outside the nitrides the bowing was on average 0.1 eV off, and usually too small; and six alloys' interaction parameters lay on average 0.03 eV from those fitted to phase diagrams, usually above."}, "notes": ["The gap with spin–orbit coupling is HSE06's, less the 0.25 eV that the coupling takes from the end members' gaps in r²SCAN+rVV10, in proportion.", "HgTe's gap counts as negative, since its bands are inverted.", "The distances are means over each shared site's 4 nearest atoms.", "The formation energy is relative to hcp Cd, solid Hg and trigonal Te.", "Our list of phases has no other structure of this formula, so none was compared."], "values": {"band_gap_eV": 0.32, "band_gap_with_spin_orbit_eV": 0.07, "gap_type": "direct", "valence_top_at": "Γ", "conduction_bottom_at": "Γ", "bowing_at_this_x_eV": 0.08, "end_members_gaps_in_this_structure_eV": {"HgTe": -0.09, "CdTe": 1.57}, "mixing_energy_meV_per_atom": 2.9, "interaction_parameter_eV_per_shared_site": 0.03, "formation_energy_eV_per_atom": -0.25, "density_g_per_cm3": 7.31, "volume_Å3_per_atom": 34.7, "volume_above_vegards_law_percent": 0.0, "mean_nearest_neighbour_distances_Å": {"Hg–Te": 2.83, "Cd–Te": 2.82}}, "structure": {"cell": {"a": 6.524}, "sites": [[{"Hg": 0.743, "Cd": 0.257}, "4a", 0, 0, 0], ["Te", "4c", 0.25, 0.25, 0.25]], "relaxed_in": "r²SCAN+rVV10", "starting_structure": "one between the relaxed HgTe and CdTe, both begun in the structure of HgTe, which is a measured one from the Crystallography Open Database"}, "ground_state": {"method": "r²SCAN+rVV10", "program": "dft", "energy_above_hull_meV_per_atom": 3}, "notes_on_the_results": {"notes": ["The structure is the supercell's average, in HgTe's symmetry, and the atoms lie up to 0.02 Å from its sites. A learned potential took the relaxation's first steps, and DFT finished it."]}, "run_times": {"this_property": ["r²SCAN+rVV10 single point, 8 runs (2 atoms): from 2 s (8×8×8 k-mesh) to 38 s (9×9×9 k-mesh, spin-polarised, light settings) on 4 vCPUs, summing to 88 s.", "r²SCAN+rVV10 relaxation, 3 runs (2 atoms): from 6 s (5×5×5 k-mesh, 5 steps) to 98 s (11×11×11 k-mesh, 7 steps) on 4 vCPUs, summing to 2.0 min.", "r²SCAN+rVV10 relaxation (70 atoms, 2×2×2 k-mesh, 4 steps): 7.8 min on 16 vCPUs (AMD EPYC).", "r²SCAN+rVV10 single point with band energies, 7 runs (2 atoms): from 2 s (5×5×5 k-mesh, bands at 2 k-points) to 19 s (9×9×9 k-mesh, bands at 108 k-points) on 4 vCPUs, summing to 51 s.", "r²SCAN+rVV10 single point with band energies (70 atoms, 1 k-point, bands at 1 k-point): 1.7 min on 16 vCPUs (Intel Xeon).", "r²SCAN+rVV10 single point with density of states (2 atoms, 2,000 k-points): 17 s on 4 vCPUs (Intel Xeon).", "r²SCAN+rVV10+SOC single point with density of states (2 atoms, 2,000 k-points): 9 s on 16 vCPUs (Intel Xeon).", "r²SCAN+rVV10+SOC single point with band energies, 3 runs (2 atoms): from 13 s (35 k-points, bands at 1 k-point) to 50 s (2,000 k-points, bands at 8 k-points) on 4 vCPUs (Intel Xeon), summing to 77 s.", "The learned potential PET-MAD, relaxations of the shaken end members, with the choice of their supercell (70 atoms): 30 s on 4 vCPUs (Intel Xeon).", "HSE06 single point with band energies, 4 runs (2 atoms, bands at 1 k-point): from 8 s to 21 s (both of those: 6×6×6 k-mesh) on 16 vCPUs, summing to 57 s.", "icet and the learned potential PET-MAD, search for a special quasirandom structure, and its relaxation to start DFT from (70 atoms): 26 s on 4 vCPUs (Intel Xeon).", "HSE06 single point with unfolded bands (70 atoms, 1 k-point, bands at 1 k-point): 11 min on 32 vCPUs (AMD EPYC).", "Together these used 9.4 vCPU-hours.", "Of these, the runs added for a random alloy's supercell used 9.2 vCPU-hours.", "Its runs, timed or not, include those on its pure end members."]}}